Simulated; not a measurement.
{"formula": "Na2GdTbO4", "space_group": "I-4m2", "property": "effective masses", "method": {"name": "r²SCAN without spin–orbit coupling or phonons, as the bare bands' conductivity masses, averaged over each edge's carriers at 300 K", "program": "Our DFT code and BoltzTraP2 26.3.1", "known_error": "We have no test on magnets, whose masses depend strongly on the functional."}, "notes": ["A carrier's mass is the harmonic mean over directions.", "The distance to the next band is the least at one k-point, among the states within 0.1 eV of the edge.", "Spin–orbit coupling on its heavy atoms can change the masses markedly.", "Real 4f levels, which are left out, can lie within the gap, and then take the place of a band edge.", "The moments are held in their order, which a real crystal may have lost at 300 K. Another order, even of nearly the same energy, can halve or double a heavy mass.", "Values are capped at 50 mₑ. A heavier mass is only rough, and the interpolation's noise can make it far too light.", "The remaining notes are on the crystal's structure and ground state.", "Tb is calculated as trivalent, with its 4f electrons held in the core, so their moment and levels are left out. Its PAW file is pslibrary's, regenerated with an added f projector that was set by agreement with VASP.", "Tb's filled 4f level can really lie above the anions' bands, and narrow the gap greatly.", "The gap in r²SCAN is usually too narrow, unless a real 4f level lies inside it.", "r²SCAN can choose the wrong magnetic order, or give one to a crystal that really has none."], "structure": {"cell": {"a": 4.631, "c": 10.413}, "sites": [["Na", "2a", 0, 0, 0], ["Na", "2c", 0, 0.5, 0.25], ["Gd", "2b", 0, 0, 0.5], ["Tb", "2d", 0, 0.5, 0.75], ["O", "4e", 0, 0, 0.2764], ["O", "4f", 0, 0.5, 0.5296]], "relaxed_in": "r²SCAN", "starting_structure": "a calculated one from the Open Quantum Materials Database"}, "values": {"electron_mass_mₑ": 0.44, "electron_masses_by_direction_mₑ": {"in the ab plane": 0.49, "along c": 0.36}, "electron_density_of_states_mass_mₑ": 0.43, "effective_density_of_conduction_states_at_300_K_per_cm3": 7.2e+18, "distance_to_the_next_conduction_band_of_its_spin_eV": 0.13, "hole_mass_mₑ": 1.3, "hole_masses_by_direction_mₑ": {"in the ab plane": 0.84, "along c": "over 50"}, "hole_density_of_states_mass_mₑ": 10, "effective_density_of_valence_states_at_300_K_per_cm3": 7.9e+20, "distance_to_the_next_valence_band_of_its_spin_eV": 0.0}, "ground_state": {"method": "r²SCAN", "program": "our DFT code", "energy_above_hull_meV_per_atom": 1, "magnetic_order_without_the_4f_moments_of_Tb": "antiferromagnetic"}, "notes_on_the_results": {"notes": ["Holes: 0.84 mₑ in the ab plane and over 61 along c, with a harmonic mean of 1.25. Their density-of-states mass, with all bands and valleys, is 9.97 mₑ. At the edge's own wavevector, the next band of its spin lies 0.02 eV lower. Among the states within 0.1 eV of the edge, that vertical distance falls to zero.", "The magnetic cell is twice as large as the crystal's primitive cell. That folds the bands, so the next band can be the same one, brought from another wavevector."]}, "run_times": {"this_property": ["Our DFT code, r²SCAN single point with band energies, 7 runs (16 atoms, 216 k-points, spin-polarised): from 26 s (bands at 1 k-point) to 85 s (bands at 320 k-points) on 16 vCPUs (Intel Xeon), summing to 7.8 min.", "BoltzTraP2, band interpolation and Boltzmann transport (16 atoms, 20 bands, 803 irreducible k-points): 31 s on 4 vCPUs (Intel Xeon).", "Together these used 2.1 vCPU-hours."]}}